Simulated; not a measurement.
{"formula": "MgScGaS4", "space_group": "Imma", "property": "Bader charges", "method": {"name": "r²SCAN, with Bader's analysis of the density", "program": "our DFT code", "known_error": "In our tests on over 100 crystals, our DFT code's and VASP's mean charges of an element differed by 0.01 e in the median, and by about 0.3 e at most, in perchlorates, where our DFT code's match a calculation with all the electrons."}, "notes": ["A Bader charge is not an oxidation state: in a salt it's usually smaller, and in an alloy it also counts how the atoms share the space.", "Our own script averages the atoms' charges, and gives any maximum of the density on a bond between two like atoms of a non-metal or metalloid to those atoms."], "caution": "The crystal's structure or ground state is in some doubt; see the notes after the results.", "structure": {"cell": {"a": 7.339, "b": 7.366, "c": 10.43}, "sites": [["Mg", "4c", 0.25, 0.25, 0.25], ["Sc", "4a", 0, 0, 0], ["Ga", "4e", 0, 0.25, 0.6327], ["S", "8h", 0, 0.008, 0.2456], ["S", "8i", 0.2459, 0.25, 0.0011]], "relaxed_in": "r²SCAN", "starting_structure": "a calculated one from the Alexandria database"}, "values": {"mean_charges_e": {"Mg": 1.7, "Sc": 1.89, "Ga": 1.38, "S": -1.24}, "mean_basin_volumes_Å3": {"Mg": 5.5, "Sc": 9.9, "Ga": 12.9, "S": 28.2}}, "ground_state": {"method": "r²SCAN", "program": "our DFT code", "energy_above_hull_meV_per_atom": 37, "magnetic_order": "none"}, "notes_on_the_results": {"notes": ["The remaining notes are on the crystal's structure and ground state.", "The crystal lies 37 meV per atom above another structure of this formula, one from OQMD in space group Pnma.", "At its size, the gap in r²SCAN is typically 20 to 40% too narrow, by our tests, and can be under half the real one."]}, "run_times": {"this_property": ["Our DFT code, r²SCAN single point with Bader charges (14 atoms, 5×5×5 k-mesh): 20 s on 4 vCPUs (AMD EPYC)."]}}